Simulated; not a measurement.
{"formula": "C4H10Hg2O6P2", "space_group": "P2_1/c", "property": "refractive index and optical absorption", "method": {"name": "r²SCAN+rVV10 by independent particles, moved to HSE06's gap, without excitons, local fields, phonons or spin–orbit coupling", "program": "dft", "known_error": "In our tests on 54 crystals with direct gaps over 1.2 eV, it missed the refractive index measured below the gap by 3% on average, while Abbe numbers were about a quarter too high, and absorption near the edge was often only half the measured."}, "notes": ["Local fields would lower the index and the absorption most for light polarised perpendicular to its chains.", "Coordinates of k are in the reciprocal axes of the conventional cell.", "The remaining notes are on the crystal's structure and ground state.", "The gap in r²SCAN+rVV10 is typically 20 to 30% too narrow, by our tests."], "values": {"refractive_index_at_long_wavelengths": 1.79, "electronic_permittivity": 3.2, "refractive_index_at_589_nm": 1.83, "refractive_index_at_589_nm_by_polarisation": {"at 36° from c": 1.75, "at 42° from a": 1.81, "along b": 1.92}, "birefringence_at_long_wavelengths": 0.139, "birefringence_at_589_nm": 0.165, "abbe_number": 30, "onset_of_direct_absorption_at_1_per_μm_eV": 4.66, "onset_above_band_gap_eV": 0.15, "onset_of_direct_absorption_at_10_per_μm_eV": 4.67, "direct_absorption_at_589_nm_per_μm": 0, "efficiency_of_an_ideal_solar_cell_0.5_μm_thick_by_direct_absorption_percent": 0.0}, "structure": {"cell": {"a": 9.354, "b": 7.751, "c": 6.833, "beta": 96.17}, "sites": [["Hg", "4e", 0.0552, 0.1429, 0.0522], ["H", "4e", 0.2108, 0.6501, 0.8139], ["H", "4e", 0.3566, 0.5902, 0.5199], ["H", "4e", 0.3764, 0.1304, 0.9755], ["H", "4e", 0.4664, 0.6532, 0.1996], ["H", "4e", 0.473, 0.0695, 0.6568], ["C", "4e", 0.4148, 0.5304, 0.2292], ["C", "4e", 0.4231, 0.0036, 0.9504], ["P", "4e", 0.2324, 0.5352, 0.115], ["O", "4e", 0.1565, 0.6936, 0.1822], ["O", "4e", 0.1653, 0.1349, 0.6691], ["O", "4e", 0.2404, 0.5394, 0.8857]], "relaxed_in": "r²SCAN+rVV10", "starting_structure": "a measured one from the Crystallography Open Database"}, "ground_state": {"method": "r²SCAN+rVV10", "program": "dft", "energy_above_hull_meV_per_atom": 65, "magnetic_order": "none"}, "notes_on_the_results": {"notes": ["Every transition is moved up by 0.80 eV, which makes the least direct gap 4.66 eV, as in HSE06. The band gap in HSE06 is 4.52 eV, and without phonons nothing is absorbed between the two.", "The transition across r²SCAN+rVV10's least direct gap, at a point near k = (0, 0.14, 0), is allowed: its Kane energy 2|p|²/m is 1.04 eV, as a mean over polarisations.", "The polarisations' onsets lie close together: their spread, from where one reaches 1 per μm to where all do, is 0.01 eV.", "Up to 12 eV, the mean ε₂, smoothed, has peaks of 3.4 at 4.8 eV, 2.3 at 6.7 eV and 2.2 at 7.7 eV.", "The onsets share the error of HSE06's gap. In our tests on crystals other than halides to which it gave 4 to 6 eV, HSE06 missed 14 measured band gaps by 0.4 eV on average, nearly always too narrow, and 28 edges of absorption by as much, either way."]}, "run_times": {"this_property": ["HSE06 single point with band energies (48 atoms, 12 k-points, bands at 8 k-points): 72 s on 16 vCPUs (AMD EPYC).", "r²SCAN+rVV10 single point with independent-particle optics, 2 runs (48 atoms, 36 k-points): 30 s (1 k-point for the optics, 74 empty bands) and 9.6 min (118 empty bands) on 16 vCPUs (AMD EPYC).", "Together these used 3.0 vCPU-hours."]}}